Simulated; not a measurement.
{"formula": "Ba4In2N", "space_group": "I4_1/amd", "property": "electric field gradients and quadrupole couplings", "method": {"name": "r²SCAN", "program": "dft", "known_error": "In our tests on 74 crystals, none a known magnet or with a U, 83 quadrupole couplings lay typically 10% from the measured ones, but small ones can be far off, and in four salts with nearly degenerate d orbitals Fe's Mössbauer splittings were mostly 1.6 to 3 times too large."}, "notes": ["The gradients are for atoms at rest. Vzz is the tensor's principal value of largest size. A coupling is the size of eQVzz/h, for the isotope's tabulated quadrupole moment Q (Stone, IAEA, INDC(NDS)-0833, 2021). A site's number counts its element's sites in the structure's order.", "Spin–orbit coupling is left out, which can move the gradients at and beside In. In our tests it moved some heavy elements' by next to nothing, and Bi's in Bi₂Se₃ by over half.", "The gradients are those of the magnetic state, whose order, uneven filling of the orbitals or slight distortion can give a site a gradient or an asymmetry that the structure's symmetry forbids. Where it makes a site's atoms differ, the largest is given. An NQR line leaves out the hyperfine field of that order, which would split it."], "caution": "Some of these results are doubtful; see the notes after them.", "values": {"sites": {"Ba1": {"Vzz_1e21_V_per_m2": -25.8, "asymmetry": 0.12, "isotope": "137Ba", "quadrupole_coupling_size_MHz": 147, "highest_NQR_line_MHz": 73.8}, "Ba2": {"Vzz_1e21_V_per_m2": -11.4, "asymmetry": 0.29, "isotope": "137Ba", "quadrupole_coupling_size_MHz": 65.3, "highest_NQR_line_MHz": 33.1}, "In": {"Vzz_1e21_V_per_m2": -5.92, "asymmetry": 0.53, "Vzz_axis": "at right angles to c", "isotope": "115In", "quadrupole_coupling_size_MHz": 111, "highest_NQR_line_MHz": 18.0}, "N": {"Vzz_1e21_V_per_m2": -0.81, "asymmetry": 0.0, "isotope": "14N", "quadrupole_coupling_size_MHz": 0.4, "highest_NQR_line_MHz": 0.3}}}, "structure": {"origin_choice": 2, "cell": {"a": 5.555, "c": 31.435}, "sites": [["Ba", "8e", 0, 0.25, 0.1332], ["Ba", "8e", 0, 0.25, 0.7919], ["In", "8e", 0, 0.25, 0.2838], ["N", "4a", 0, 0.75, 0.125]], "relaxed_in": "r²SCAN", "starting_structure": "a calculated one, made by putting other elements into a structure from the Materials Project or the Crystallography Open Database and relaxing it with the learned potential PET-OMat"}, "ground_state": {"method": "r²SCAN", "program": "dft", "energy_above_hull_meV_per_atom": 21, "magnetic_order": "ferromagnetic", "kind_of_order_is_decided_in_this_method": false}, "notes_on_the_results": {"notes": ["By Löwdin's projections, In's p orbital along the axis of Vzz holds 0.79 electrons, and the two across it 0.69 each on average. These counts move charge from anions to cations, so they compare only between sites with like neighbours, and to about 0.03 electron. In our tests an imbalance of under 0.2 electron followed the gradient poorly.", "At Ba1, Ba2 and N, a coarser mesh of k-points may change the gradient by up to a quarter, or by 0.04 × 10²¹ V/m² where it is small.", "The remaining notes are on the crystal's structure and ground state.", "The magnetic order is undecided, since a rougher run with opposed spins, which are slight within the atomic spheres, ended near or below parallel spins and wasn't followed up. DFT often gives a metal weak moments that the real one lacks, so this one's may not be real."]}, "run_times": {"this_property": ["r²SCAN single point with electric field gradients, 2 runs (14 atoms, spin-polarised): 50 s (243 k-points) and 75 s (400 k-points) on 16 vCPUs (AMD EPYC).", "r²SCAN single point (14 atoms, 243 k-points, spin-polarised): 57 s on 16 vCPUs (AMD EPYC).", "Together these used 49 vCPU-minutes."]}}